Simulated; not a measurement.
{"formula": "NbAl12", "space_group": "Im-3", "property": "relaxed structure and formation energy", "method": {"name": "r²SCAN", "program": "dft", "known_error": "On alloys and other crystals with few anions or none in our tests, it missed measured formation enthalpies by 0.05 eV per atom and volumes by 1.5% on average. Its competing phases and elements may have used any of our builds. Put on one zero, their energies agreed within 0.13 meV per atom in nine of ten, but about one magnetic run in fifty ended in another state."}, "notes": ["A learned potential took the relaxation's first steps, and DFT finished it. No distortion of lower symmetry was looked for, except any that an order of spins or orbitals brings, so the crystal may be unstable against one.", "The hull is built from a list of measured and predicted phases of these elements, in the same method. Most of those were relaxed by a learned potential and then loosely by DFT, which in a few left the potential's cell as it was.", "In our tests the cohesive energies of 22 transition metals missed by 0.4 eV per atom on average, and a compound carries its elements' errors in proportion.", "The states at the Fermi level are averaged over about 0.1 eV.", "The formation energy is relative to bcc Nb and fcc Al.", "Our list of phases has no other structure of this formula, so none was compared."], "values": {"formation_energy_eV_per_atom": -0.064, "energy_above_hull_meV_per_atom": 84, "cohesive_energy_eV_per_atom": 3.87, "band_gap_eV": 0.0, "states_at_fermi_level_per_eV_per_atom": 0.54, "unenhanced_sommerfeld_coefficient_mJ_per_K2_per_mol_of_atoms": 1.26, "density_g_per_cm3": 3.12, "volume_Å3_per_atom": 17.05, "magnetic_order": "none", "dimensions_of_bonding": 3, "is_polar": false, "nearest_neighbours_Å": {"Nb–Al": 2.75}, "neighbours": {"Nb": "12 Al at 2.75 Å [icosahedron]", "Al": "1 Nb at 2.75 Å and 10 Al at 2.79 to 2.94 Å"}, "lowest_mixture_of_other_formulas": [{"formula": "Al", "share_of_atoms": 0.692}, {"formula": "NbAl3", "space_group": "I4/mmm", "share_of_atoms": 0.308, "formation_energy_eV_per_atom": -0.481, "structure_is_from": "the Materials Project"}], "energy_above_that_mixture_meV_per_atom": 84}, "structure": {"cell": {"a": 7.625}, "sites": [["Nb", "2a", 0, 0, 0], ["Al", "24g", 0, 0.1888, 0.3074]], "relaxed_in": "r²SCAN", "before_relaxation": {"source": "a calculated one, made by putting other elements into a structure from the Materials Project or the Crystallography Open Database and relaxing it with the learned potential PET-OMat", "space_group": "Im-3", "cell": {"a": 7.67}, "sites": [["Nb", "2a", 0, 0, 0], ["Al", "24g", 0, 0.1878, 0.3084]]}}, "notes_on_the_results": {"notes": ["The relaxed crystal is itself among the listed phases, one from OQMD.", "No lower state came from starting with parallel or opposed spins."]}, "run_times": {"relaxation_and_ground_state": ["The learned potential PET-MAD, first guess at the structure, which DFT may not use (13 atoms): 11 s on 4 vCPUs (Intel Xeon).", "r²SCAN single point, 5 runs (13 atoms): from 5 s (6×6×6 k-mesh, light settings) to 9 s (6×6×6 k-mesh, spin-polarised, light settings) on 4 vCPUs (AMD EPYC), summing to 39 s.", "r²SCAN single point, 2 runs (26 atoms, 108 k-points, spin-polarised, light settings): 6 to 12 s each on 16 vCPUs (AMD EPYC).", "r²SCAN relaxation (13 atoms, 6×6×6 k-mesh, 4 steps): 8 s on 16 vCPUs (AMD EPYC).", "r²SCAN single point with band energies (13 atoms, 6×6×6 k-mesh, bands at 57 k-points): 10 s on 4 vCPUs (AMD EPYC).", "Together these used 11 vCPU-minutes."]}}